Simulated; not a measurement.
{"formula": "Bi(BF4)3", "space_group": "P6_3/m", "property": "Seebeck coefficient against doping and temperature", "of": {"carriers": "electrons"}, "method": {"name": "Boltzmann equation at a constant relaxation time, on r²SCAN's bands with spin–orbit coupling", "program": "The DFT code and BoltzTraP2 26.3.1", "known_error": "In our only tests with gaps over 1 eV in r²SCAN, on three oxides and TiCoSb, whose gaps reach 2.2 eV, it fell short of all 14 measured coefficients, typically by a third."}, "notes": ["BoltzTraP2 interpolated the bands from 20 k-points that symmetry leaves distinct, and misses further points near the edges by about 1 meV.", "Each mass is that of one parabolic band with as many electrons and the same conductivity or Seebeck coefficient.", "While one sign of carrier conducts, the coefficient depends on how the relaxation time changes with energy, and not on its length. The second set of values has scattering in proportion to the density of states, which in doped crystals missed measurements by more, nearly always falling short, and sometimes had the wrong sign.", "The highest power factor is sought among the dopings of 10¹⁷ to 10²¹ per cm³ that give the coefficient the carriers' own sign, and leave the Fermi level within 0.5 eV of the gap.", "Doping only moves the Fermi level in the static crystal's bands, which is crude at 10²¹ per cm³. Phonon drag and polarons are left out, and whether the crystal can be so doped or so heated isn't calculated.", "The remaining notes are on the crystal's structure and ground state.", "Without spin–orbit coupling, the gap in r²SCAN of a compound of Pb, Bi or Po can be far wider than the real one, as it is in PbTe and Bi₂Te₃.", "With spin–orbit coupling a gap in r²SCAN is usually too narrow, so it needn't be nearer the real one than the gap without."], "caution": "Some of these results are doubtful; see the notes after them.", "structure": {"cell": {"a": 8.947, "c": 5.754}, "sites": [["Bi", "2c", "1/3", "2/3", 0.25], ["B", "6h", 0.3836, 0.0923, 0.25], ["F", "6h", 0.0245, 0.4738, 0.25], ["F", "6h", 0.2123, 0.0115, 0.25], ["F", "12i", 0.2018, 0.7456, 0.5515]], "relaxed_in": "r²SCAN", "starting_structure": "a guess, made by putting other elements into another crystal's structure, and relaxing or resizing it with learned potentials"}, "values": {"net_doping_per_cm3": [1e+18, 1e+19, 1e+20, 1e+21], "seebeck_coefficient_microvolt_per_K": {"300 K": [-770, -572, -372, -168], "600 K": [-785, -587, -388, -181], "900 K": [-789, -590, -391, -184]}, "seebeck_coefficient_with_scattering_by_density_of_states_microvolt_per_K": {"300 K": [-785, -587, -388, -183], "600 K": [-793, -594, -395, -188], "900 K": [-792, -594, -395, -188]}, "seebeck_coefficient_by_axis_microvolt_per_K": {"a": {"300 K": [-736, -538, -338, -123], "600 K": [-751, -553, -353, -144], "900 K": [-762, -563, -364, -156]}, "c": {"300 K": [-771, -572, -373, -168], "600 K": [-786, -587, -388, -182], "900 K": [-789, -591, -391, -185]}}, "conductivity_over_relaxation_time_1e18_per_ohm_m_s": {"300 K": [0.0031, 0.031, 0.31, 3.0], "600 K": [0.0023, 0.023, 0.23, 2.1], "900 K": [0.0017, 0.017, 0.17, 1.6]}, "conductivity_over_relaxation_time_by_axis_1e18_per_ohm_m_s": {"a": {"300 K": [0.00011, 0.0011, 0.011, 0.091], "600 K": [5.9e-05, 0.00059, 0.0058, 0.049], "900 K": [3.8e-05, 0.00038, 0.0038, 0.032]}, "c": {"300 K": [0.0092, 0.092, 0.92, 8.8], "600 K": [0.0068, 0.068, 0.68, 6.3], "900 K": [0.0051, 0.051, 0.51, 4.7]}}, "fermi_level_above_the_conduction_band_bottom_eV": {"300 K": [-0.19, -0.13, -0.07, 0.0], "600 K": [-0.41, -0.29, -0.17, -0.04], "900 K": [-0.64, -0.46, -0.28, -0.09]}, "conductivity_mass_in_electron_masses": {"300 K": [9.0, 9.0, 9.0, 9.4], "600 K": [12, 12, 12, 13], "900 K": [16, 16, 16, 18]}, "seebeck_mass_in_electron_masses": {"300 K": [8.5, 8.5, 8.4, 7.2], "600 K": [4.8, 4.8, 4.7, 4.1], "900 K": [3.3, 3.3, 3.2, 2.8]}, "highest_power_factor_over_relaxation_time_1e10_W_per_m_K2_s": {"300 K": 8.6, "600 K": 7.1, "900 K": 5.4}, "doping_at_that_power_factor_per_cm3": {"300 K": 8e+20, "600 K": 8e+20, "900 K": 8e+20}, "seebeck_coefficient_at_that_power_factor_microvolt_per_K": {"300 K": -189, "600 K": -199, "900 K": -203}, "gap_of_these_bands_eV": 5.13}, "ground_state": {"method": "r²SCAN", "program": "dft", "energy_above_hull_meV_per_atom": 0, "magnetic_order": "none"}, "notes_on_the_results": {"notes": ["The electrons are so heavy that they may hop rather than move in bands, which the calculation assumes.", "The bands have a gap of 5.13 eV, against a gap of 6.76 eV without spin–orbit coupling.", "Within 0.3 eV of their bottom, the conduction bands have minima at M (one valley) and at K (one valley, 0.01 eV higher). Valleys with a barrier of under 15 meV between them count as one.", "The values without an axis are for grains of all orientations side by side. It can conduct under 5% as well in the plane of a and b as it does at best, so the coefficient there is of little use."]}, "run_times": {"this_property": ["r²SCAN+SOC single point with band energies, 2 runs (32 atoms, 36 k-points): 39 s (bands at 20 k-points) and 75 s (bands at 40 k-points) on 16 vCPUs.", "BoltzTraP2, band interpolation and Boltzmann transport (32 atoms, 21 bands, 20 irreducible k-points): 5 s on 4 vCPUs (AMD EPYC).", "BoltzTraP2, band interpolation and search for valleys (32 atoms, 21 bands, 20 irreducible k-points): 2 s on 4 vCPUs (AMD EPYC).", "Together these used 31 vCPU-minutes."]}}